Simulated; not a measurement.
{"formula": "BaCu2Ag", "space_group": "R-3m", "property": "orbital make-up of the electronic states", "method": {"name": "r²SCAN, with Löwdin's projections of the states", "program": "our DFT code", "known_error": "In our tests on 61 crystals, our DFT code and VASP agreed within 0.05 eV on a centre and 1 point on a share nine times in ten, but another choice of orbitals often changes a share by 10 to 60% of itself, and typically moves a centre by 0.1 eV, or by 0.3 for an early metal's d and 0.7 for a metal's p."}, "notes": ["Our DFT code projects the states on free atoms' orbitals, made orthogonal by Löwdin's method, and our own script averages over energy, so counts and shares are approximate.", "A shell's centre is the mean energy of the middle 80% of its filled states, over all its element's atoms, and its marks are the means around their 10% and 90% points. Its count includes its share of the bonds, so a formally empty shell has one too.", "Energies are from the Fermi level, and states are counted down to −12 eV, or −17 for Ba 5p. A shell may have gaps between its marks, so its centre is a mean and needn't be a level. Weight in a distant band can pull a mark far out, and the centre too.", "Densities of states are of both spins, and are converged to about 5%, except beside narrow peaks and in dips. Those at the Fermi level are averaged over about 0.1 eV, so beside a steep edge they take in its tail.", "The empty d shell of Ba is projected on for the shares, and not for the counts.", "The d shell of Ba is wide enough to take in part of the neighbours' states, so its weight at the Fermi level can be too high.", "These states are calculated without spin–orbit coupling, which would split Ba 5p."], "caution": "Some of these results are doubtful; see the notes after them.", "structure": {"cell": {"a": 4.456, "c": 16.377}, "sites": [["Ba", "3a", 0, 0, 0], ["Cu", "6c", 0, 0, 0.1888], ["Ag", "3b", 0, 0, 0.5]], "relaxed_in": "r²SCAN", "starting_structure": "a calculated one from the Alexandria database"}, "values": {"filled_shells": {"Ba 5p": {"electrons_per_atom": 6.0, "centre_eV": -14.09, "lower_mark_eV": -14.3, "upper_mark_eV": -14.0}, "Cu 3d": {"electrons_per_atom": 9.8, "centre_eV": -2.7, "lower_mark_eV": -3.6, "upper_mark_eV": -2.1}, "Ag 4d": {"electrons_per_atom": 9.9, "centre_eV": -5.09, "lower_mark_eV": -5.7, "upper_mark_eV": -3.5}}, "states_at_the_fermi_level_per_eV_per_atom": 0.41, "mean_states_per_eV_per_atom_in_ranges_from_the_fermi_level": {"−1.5 to 0 eV": 0.38, "−0.3 to 0 eV": 0.46, "0 to 0.3 eV": 0.34, "0 to 1.5 eV": 0.61}, "shares_at_the_fermi_level_percent": {"Ba 5d": 42, "Cu 3d": 10, "Ag 4d": 4, "the rest": 44}, "states_at_the_fermi_level_per_eV_per_atom_of_its_element": {"Ba 5d": 0.7, "Cu 3d": 0.084, "Ag 4d": 0.06}}, "ground_state": {"method": "r²SCAN", "program": "our DFT code", "energy_above_hull_meV_per_atom": 87, "magnetic_order": "none"}, "notes_on_the_results": {"notes": ["Within 1.5 eV of the Fermi level the density of states, per eV and atom and averaged over about 0.1 eV, is highest (0.85) at +1.00 eV. Within 1.5 eV of the Fermi level it is lowest (0.30) at +0.30 eV.", "The rest of the states lies in shells that aren't named, such as most elements' outer s, or in no orbital, as between the atoms. At the Fermi level it is so large that the named shells are a poor description. Most metals' empty p shells aren't projected on, so their neighbours' counts and shares take in part of that weight."]}, "run_times": {"this_property": ["Our DFT code, r²SCAN single point with density of states, 2 runs (4 atoms, 10×10×10 k-mesh, 18×18×18 k-mesh for the density of states): 12 to 14 s each on 16 vCPUs (Intel Xeon).", "Of these, the runs added for the analysis of the shells (methods run: r²SCAN) used 3.7 vCPU-minutes.", "Of these, the runs added for the analysis of the Fermi level (methods run: r²SCAN) used 3.2 vCPU-minutes.", "A calculation may also rest on runs that weren't added for it."]}}